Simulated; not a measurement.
{"formula": "K4As2O7", "space_group": "C2/c", "property": "refractive index and optical absorption", "method": {"name": "r²SCAN by independent particles, moved to HSE06's gap, without excitons, local fields, phonons or spin–orbit coupling", "program": "dft", "known_error": "In our tests on 54 crystals with direct gaps over 1.2 eV, it missed the refractive index measured below the gap by 3% on average, while Abbe numbers were about a quarter too high, and absorption near the edge was often only half the measured."}, "notes": ["The remaining notes are on the crystal's structure and ground state.", "The gap in r²SCAN is typically 20 to 30% too narrow, by our tests."], "caution": "The crystal's structure or ground state is in some doubt; see the notes after the results.", "values": {"refractive_index_at_long_wavelengths": 1.57, "electronic_permittivity": 2.46, "refractive_index_at_589_nm": 1.58, "refractive_index_at_589_nm_by_polarisation": {"at 35° from c": 1.57, "along b": 1.59, "at 29° from a": 1.59}, "birefringence_at_long_wavelengths": 0.02, "birefringence_at_589_nm": 0.02, "abbe_number": 53, "onset_of_direct_absorption_at_1_per_μm_eV": 6.16, "onset_above_band_gap_eV": 0.68, "onset_of_direct_absorption_at_10_per_μm_eV": 6.63, "direct_absorption_at_589_nm_per_μm": 0, "efficiency_of_an_ideal_solar_cell_0.5_μm_thick_by_direct_absorption_percent": 0.0}, "structure": {"cell": {"a": 6.489, "b": 11.19, "c": 13.191, "beta": 95.2}, "sites": [["K", "8f", 0.1551, 0.1927, 0.3751], ["K", "8f", 0.2025, 0.4667, 0.8998], ["As", "8f", 0.1455, 0.1358, 0.8545], ["O", "4e", 0, 0.9407, 0.25], ["O", "8f", 0.0277, 0.161, 0.5612], ["O", "8f", 0.1826, 0.4689, 0.1056], ["O", "8f", 0.2505, 0.2581, 0.8089]], "relaxed_in": "r²SCAN", "starting_structure": "a guess, made by putting other elements into another crystal's structure, and relaxing or resizing it with learned potentials"}, "ground_state": {"method": "r²SCAN", "program": "dft", "energy_above_hull_meV_per_atom": 0, "magnetic_order": "none"}, "notes_on_the_results": {"notes": ["Every transition is moved up by 1.17 eV, which makes the least direct gap 5.50 eV, as in HSE06. The band gap in HSE06 is 5.48 eV, and without phonons nothing is absorbed between the two.", "The transition across r²SCAN's least direct gap, at Γ, is forbidden or nearly so: its Kane energy 2|p|²/m is under 0.01 eV. The first transition at that point whose mean Kane energy is 1 eV or more lies 0.66 eV higher.", "Direct absorption that is under 1 per μm, but can still matter in a thick piece, begins at the least direct gap of 5.50 eV.", "Some polarisation reaches 1 per μm at 6.15 eV, and at 6.32 eV all of them do, a spread of 0.17 eV. The first polarisation lies at 25° from c and the last along b, 90° apart.", "Up to 13 eV, the mean ε₂, smoothed by 0.1 eV, has peaks of 2.0 at 7.8 eV, 2.0 at 10.2 eV and 2.3 at 11.8 eV.", "The onsets share the error of HSE06's gap. In our tests on crystals other than halides to which it gave 4 to 6 eV, HSE06 missed 14 measured band gaps by 0.4 eV on average, nearly always too narrow, and 28 edges of absorption by as much, either way.", "The remaining notes are on the crystal's structure and ground state.", "Learned potentials relaxed some other structures of this formula and put them higher, and DFT didn't calculate them, so one may still be lower."]}, "run_times": {"this_property": ["HSE06 single point with band energies (26 atoms, 12 k-points, bands at 5 k-points): 26 s on 16 vCPUs (Intel Xeon).", "r²SCAN single point with independent-particle optics (26 atoms, 45 k-points, 202 bands, k·p interpolation between the k-points): 63 s on 16 vCPUs (Intel Xeon).", "r²SCAN single point with independent-particle optics (26 atoms, 45 k-points, 1 k-point for the optics, 51 empty bands): 16 s on 16 vCPUs (Intel Xeon).", "Together these used 28 vCPU-minutes."]}}